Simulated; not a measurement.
{"material": "GaN with Sc on 25% of the cation sites, with the dopants filling whole columns along c, stress-free", "series": ["GaN with 12 Sc on cation sites, in a cell of 48 formula units, stress-free: the dopants' arrangement changes", "GaN with n Sc on cation sites, in a cell of 48 formula units, with the dopants filling whole columns along c, stress-free: the number n changes"], "method": "Plane-wave PAW DFT in our DFT code, with static nuclei, in a neutral periodic cell of 48 formula units, Ga36Sc12N48. Structures were searched with the learned potential PET-MAD, which also proposed the steps, and relaxed on r²SCAN+rVV10's forces at the k-point (¼, ¼, ¼). Values in r²SCAN, PBEsol and LDA are each relaxed again in that functional, on its own lattice, and HSE06's are single points on the r²SCAN+rVV10 structures. Energies, gaps and charges are taken on four k-points that include Γ, after a search for lower electronic states, which also tries spin in the main method, and in the others if the gap is narrow. A gap is between the last filled and the first empty level there, a defect's included. The smooth cutoff is centred at 570 eV, or 510 eV in HSE06. The cell's size and c/a are free, and it keeps its hexagonal or cubic shape. Coordinations are Hoppe's effective ones, with their weighted bond lengths. The layered structure is the wurtzite's own cell, relaxed with each column's mean buckling held at zero, so it needn't be a minimum. Rock salt and zinc blende have a quasi-random arrangement of their own. Two cells' levels are lined up by the mean electrostatic potential at their N atoms. There is no vibrational, surface or interface energy.", "known_errors": ["The checks against measurements give mean differences, for r²SCAN+rVV10 unless another method is named. Our marks were set beforehand. A value's is in brackets, and changes between compositions or stresses have to be within 50% of their size, with 80% going the right way.", "The lattice constant a, against AlScN and GaScN films: 0.8% off on 13 values (mark 1%); the changes are 31% off; 9 of 9 go the right way. This met our marks.", "The ratio c/a, against AlScN, AlBN, GaScN and ZnMgO films: 0.9% off on 20 values (mark 1.5%); the changes are 33% off; 12 of 12 go the right way. This met our marks.", "The HSE06 gap, against AlScN, AlBN, AlYN and ZnMgO films: 12% off on 13 values (mark 10%); the changes are 39% off; 7 of 8 go the right way. This missed our marks.", "The dopant's share past which rock salt is lower than wurtzite, against where it first appears in films: 33% off on 4 values (mark 25%). This missed our marks. It's 49% against 35 to 40% in AlScN, 37% against 58% in ZnMgO, and 19% against 30% in AlCrN.", "Other dopants weren't checked, nor the effects of vacancies or strain.", "VASP's r²SCAN+rVV10 differs by 1% on 7 energies (of 339 meV per formula unit on average).", "In undoped crystals, on 33 energies (of 350 meV per formula unit on average), the differences from the RPA are 3% for r²SCAN+rVV10, 5% for r²SCAN, 9% for PBEsol, 6% for LDA and 4% for HSE06.", "A doped cell's stress-free phases are searched twice, the second time harder. So a lower form may remain.", "Another quasi-random arrangement of the dopants changed 36 energies between phases by 5% on average, and 27 meV per formula unit at most."], "energy_over_the_wurtzite_phase_meV_per_formula_unit": {"layered hexagonal (held flat)": {"r²SCAN+rVV10": 278.2, "r²SCAN": 289.2, "PBEsol": 257.4, "LDA": 262.0, "HSE06": 285.9, "methods_agree_on_the_sign": "yes"}, "rock salt": {"r²SCAN+rVV10": 481.6, "r²SCAN": 538.0, "PBEsol": 455.4, "LDA": 452.6, "HSE06": 545.8, "methods_agree_on_the_sign": "yes"}, "zinc blende": {"r²SCAN+rVV10": 61.1, "r²SCAN": 60.8, "PBEsol": 55.3, "LDA": 56.1, "HSE06": 65.6, "methods_agree_on_the_sign": "yes"}}, "lowest_of_these": {"r²SCAN+rVV10": "wurtzite", "r²SCAN": "wurtzite", "PBEsol": "wurtzite", "LDA": "wurtzite", "HSE06": "wurtzite"}, "changes": {"from": "GaN with Sc on 25% of the cation sites, stress-free", "the wurtzite phase's own energy, in meV per formula unit": {"r²SCAN+rVV10": -9.2, "r²SCAN": -9.2, "PBEsol": -8.6, "LDA": -9.0, "HSE06": -9.0, "methods_agree_on_the_sign": "yes"}, "the layered hexagonal (held flat) phase's energy over the wurtzite phase's, in meV per formula unit": {"r²SCAN+rVV10": 10.0, "r²SCAN": 10.4, "PBEsol": 9.1, "LDA": 9.9, "HSE06": 9.8, "methods_agree_on_the_sign": "yes"}, "the rock salt phase's energy over the wurtzite phase's, in meV per formula unit": {"r²SCAN+rVV10": 9.2, "r²SCAN": 9.2, "PBEsol": 8.6, "LDA": 9.0, "HSE06": 9.0, "methods_agree_on_the_sign": "yes"}, "the zinc blende phase's energy over the wurtzite phase's, in meV per formula unit": {"r²SCAN+rVV10": 9.2, "r²SCAN": 9.2, "PBEsol": 8.5, "LDA": 9.0, "HSE06": 9.0, "methods_agree_on_the_sign": "yes"}, "the wurtzite phase's gap, in eV": {"r²SCAN+rVV10": 0.02, "r²SCAN": 0.02, "PBEsol": 0.02, "LDA": 0.03, "HSE06": 0.02, "methods_agree_on_the_sign": "too close to tell"}, "the wurtzite phase's last filled and first empty levels, in eV": {"HSE06": [-0.01, 0.02]}}, "phases": {"wurtzite": {"search": "PET-MAD relaxed 51 starts, of which 51 kept this phase, and r²SCAN+rVV10 refined 2.", "r²SCAN+rVV10": {"a_A": 3.267, "c_A": 5.191, "c_over_a": 1.589, "mean_u": 0.3835, "least_and_most_buckling_of_a_column_A": [0.47, 0.66], "volume_per_cation_site_A3": 24.0, "by_element": {"Ga": {"coordination": 4.0, "bond_A": 1.954, "bader_charge_e": 1.65}, "Sc": {"coordination": 4.0, "bond_A": 2.078, "bader_charge_e": 1.9}, "N": {"coordination": 3.9, "bond_A": 1.977, "bader_charge_e": -1.71}}}, "r²SCAN": {"a_A": 3.274, "c_A": 5.205}, "PBEsol": {"a_A": 3.269, "c_A": 5.196}, "LDA": {"a_A": 3.239, "c_A": 5.148}, "gap_eV": {"r²SCAN+rVV10": 2.85, "r²SCAN": 2.85, "PBEsol": 2.4, "LDA": 2.62, "HSE06": 3.68}}, "layered hexagonal (held flat)": {"r²SCAN+rVV10": {"a_A": 3.416, "c_A": 4.561, "c_over_a": 1.335, "mean_u": 0.5, "least_and_most_buckling_of_a_column_A": [0.0, 0.0], "volume_per_cation_site_A3": 23.05, "by_element": {"Ga": {"coordination": 4.0, "bond_A": 1.99, "bader_charge_e": 1.68}, "Sc": {"coordination": 4.6, "bond_A": 2.117, "bader_charge_e": 1.9}, "N": {"coordination": 4.1, "bond_A": 2.018, "bader_charge_e": -1.74}}}, "r²SCAN": {"a_A": 3.42, "c_A": 4.583}, "PBEsol": {"a_A": 3.419, "c_A": 4.561}, "LDA": {"a_A": 3.39, "c_A": 4.516}, "gap_eV": {"r²SCAN+rVV10": 1.93, "r²SCAN": 1.91, "PBEsol": 1.48, "LDA": 1.7, "HSE06": 2.71}, "last_filled_and_first_empty_levels'_shifts_from_the_wurtzite_phase_eV": {"HSE06": [0.81, -0.17]}}, "rock salt": {"search": "PET-MAD relaxed 51 starts, of which 51 kept this phase, and r²SCAN+rVV10 refined 2.", "r²SCAN+rVV10": {"a_A": 4.289, "volume_per_cation_site_A3": 19.72, "by_element": {"Ga": {"coordination": 5.9, "bond_A": 2.124, "bader_charge_e": 1.72}, "Sc": {"coordination": 6.0, "bond_A": 2.192, "bader_charge_e": 1.92}, "N": {"coordination": 5.9, "bond_A": 2.139, "bader_charge_e": -1.77}}}, "r²SCAN": {"a_A": 4.298}, "PBEsol": {"a_A": 4.292}, "LDA": {"a_A": 4.253}, "gap_eV": {"r²SCAN+rVV10": 2.01, "r²SCAN": 1.98, "PBEsol": 1.47, "LDA": 1.54, "HSE06": 2.74}, "last_filled_and_first_empty_levels'_shifts_from_the_wurtzite_phase_eV": {"HSE06": [0.56, -0.38]}}, "zinc blende": {"search": "PET-MAD relaxed 51 starts, of which 51 kept this phase, and r²SCAN+rVV10 refined 2.", "r²SCAN+rVV10": {"a_A": 4.583, "volume_per_cation_site_A3": 24.07, "by_element": {"Ga": {"coordination": 4.0, "bond_A": 1.958, "bader_charge_e": 1.63}, "Sc": {"coordination": 4.0, "bond_A": 2.069, "bader_charge_e": 1.88}, "N": {"coordination": 3.9, "bond_A": 1.98, "bader_charge_e": -1.69}}}, "r²SCAN": {"a_A": 4.593}, "PBEsol": {"a_A": 4.586}, "LDA": {"a_A": 4.544}, "gap_eV": {"r²SCAN+rVV10": 2.8, "r²SCAN": 2.8, "PBEsol": 2.36, "LDA": 2.57, "HSE06": 3.62}, "last_filled_and_first_empty_levels'_shifts_from_the_wurtzite_phase_eV": {"HSE06": [-0.14, -0.2]}}}, "r²SCAN+rVV10_structure_of_the_wurtzite_phase": {"cell_A": [[9.802, 0.0, 0.0], [0.0, 11.318, 0.0], [0.0, 0.0, 10.382]], "fractional_positions": {"Ga": "0.9958 0.0002 0.0007; 0.1607 0.2498 0.9998; 0.9998 0.1637 0.2503; 0.1621 0.4138 0.2509; 0.9958 0.0002 0.5007; 0.1607 0.2498 0.4998; 0.9998 0.1637 0.7503; 0.1621 0.4138 0.7509; 0.9985 0.5019 0.0012; 0.1589 0.7542 0.0011; 0.0020 0.6710 0.2500; 0.1600 0.9199 0.2511; 0.9985 0.5019 0.5012; 0.1589 0.7542 0.5011; 0.0020 0.6710 0.7500; 0.1600 0.9199 0.7511; 0.5039 0.2441 0.0007; 0.3296 0.1670 0.2503; 0.5039 0.2441 0.5007; 0.3296 0.1670 0.7503; 0.5031 0.7550 0.0016; 0.5029 0.9224 0.2509; 0.5031 0.7550 0.5016; 0.5029 0.9224 0.7509; 0.6717 0.9982 0.0006; 0.8330 0.2450 0.0011; 0.6689 0.1581 0.2499; 0.6717 0.9982 0.5006; 0.8330 0.2450 0.5011; 0.6689 0.1581 0.7499; 0.6705 0.4991 0.0034; 0.8374 0.7526 0.0013; 0.8374 0.9191 0.2503; 0.6705 0.4990 0.5034; 0.8374 0.7526 0.5013; 0.8374 0.9191 0.7503", "Sc": "0.3322 0.0011 0.9964; 0.5027 0.4065 0.2481; 0.3322 0.0011 0.4964; 0.5027 0.4065 0.7481; 0.3290 0.4977 0.9977; 0.3288 0.6739 0.2466; 0.3290 0.4977 0.4977; 0.3288 0.6739 0.7466; 0.8404 0.4128 0.2482; 0.8404 0.4128 0.7482; 0.6704 0.6729 0.2477; 0.6704 0.6729 0.7477", "N": "0.9993 0.0027 0.1889; 0.1630 0.2489 0.1891; 0.9984 0.1642 0.4392; 0.1523 0.4113 0.4379; 0.9994 0.0027 0.6889; 0.1630 0.2489 0.6891; 0.9984 0.1642 0.9392; 0.1523 0.4113 0.9379; 0.0100 0.5083 0.1880; 0.1559 0.7602 0.1877; 0.9987 0.6660 0.4387; 0.1544 0.9156 0.4385; 0.0100 0.5083 0.6880; 0.1559 0.7602 0.6877; 0.9987 0.6660 0.9387; 0.1544 0.9156 0.9385; 0.3299 0.0006 0.2009; 0.5016 0.2314 0.1873; 0.3308 0.1780 0.4382; 0.5093 0.4107 0.4514; 0.3299 0.0006 0.7009; 0.5016 0.2314 0.6873; 0.3308 0.1780 0.9382; 0.5093 0.4107 0.9515; 0.3271 0.4951 0.2005; 0.4998 0.7632 0.1880; 0.3314 0.6770 0.4507; 0.5111 0.9166 0.4384; 0.3271 0.4951 0.7005; 0.4998 0.7632 0.6880; 0.3314 0.6770 0.9507; 0.5111 0.9166 0.9384; 0.6707 0.9965 0.1890; 0.8329 0.2373 0.1884; 0.6688 0.1626 0.4388; 0.8346 0.4140 0.4518; 0.6707 0.9965 0.6890; 0.8329 0.2373 0.6884; 0.6688 0.1626 0.9388; 0.8346 0.4140 0.9518; 0.6699 0.4999 0.1911; 0.8453 0.7579 0.1881; 0.6689 0.6668 0.4521; 0.8344 0.9166 0.4390; 0.6699 0.4999 0.6911; 0.8453 0.7579 0.6881; 0.6689 0.6668 0.9521; 0.8344 0.9166 0.9390"}}, "run_times": ["one phase's search with PET-MAD, and its r²SCAN+rVV10 relaxations in our DFT code, 4 runs (96 atoms): 121 to 174 s each on 8 vCPUs (AMD EPYC).", "one phase's search with PET-MAD, and its r²SCAN+rVV10 relaxations in our DFT code, 2 runs (96 atoms): 108 to 143 s each on 4 vCPUs (AMD EPYC).", "one route's r²SCAN+rVV10 relaxations and elastic bands in our DFT code, with starts and steps from PET-MAD (96 atoms): 1,036 s on 8 vCPUs (AMD EPYC).", "r²SCAN+rVV10 single points in our DFT code, with a search for lower electronic states and Bader charges (96 atoms): 616 s on 16 vCPUs (Intel Xeon).", "the phases, bands and saddle relaxed again in r²SCAN, in our DFT code, with steps from PET-MAD (96 atoms): 493 s on 8 vCPUs (AMD EPYC).", "r²SCAN single points in our DFT code, with a search for lower electronic states (96 atoms): 260 s on 16 vCPUs (Intel Xeon).", "the phases, bands and saddle relaxed again in PBEsol, in our DFT code, with steps from PET-MAD (96 atoms): 573 s on 8 vCPUs (AMD EPYC).", "PBEsol single points in our DFT code, with a search for lower electronic states (96 atoms): 54 s on 16 vCPUs (AMD EPYC).", "the phases, bands and saddle relaxed again in LDA, in our DFT code, with steps from PET-MAD (96 atoms): 574 s on 8 vCPUs (AMD EPYC).", "LDA single points in our DFT code, with a search for lower electronic states (96 atoms): 212 s on 16 vCPUs (Intel Xeon).", "HSE06 single points in our DFT code, with a search for lower electronic states (96 atoms): 1,378 s on 16 vCPUs (AMD EPYC)."]}